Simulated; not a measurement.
{"formula": "Sc8CP3Te4", "space_group": "R-3m", "property": "optical response and colour of a metal", "method": {"name": "r²SCAN", "program": "dft", "known_error": "In our tests on 21 metals, its reflectance near 633 nm missed the measured one by 4 percentage points in the median, but by 19 to 28 in copper, TiN and AuAl₂, and in an earlier test by 38 in VN."}, "notes": ["The spectrum is that of independent particles, without local fields or spin–orbit coupling. The free electrons' damping isn't calculated, but taken as 0.1 eV. The transitions between bands are smeared by 0.1 eV, and their lifetimes, which would smooth peaks and dips, are left out.", "A reflectance is a flat surface's at normal incidence, and the colour is that of its mirror reflection in daylight. They and ε are means over polarisations. The film is free-standing and has that mean ε, and the sunlight is AM1.5G. The sphere is far smaller than the wavelength, and a value for a range is a mean over photon energy.", "The lowest plasmon is taken as the first energy at which ε₁ rises through zero with an ε₂ under 2, or under 5 if that zero is sharp. The strongest peak of energy loss can lie far higher. Over 8 eV ε₁ often grazes zero, so the plasmon can be many eV wide, and another zero could have counted. Its energy hasn't been tested against measurement."], "values": {"unscreened_plasma_energy_of_free_electrons_eV": 2.98, "least_unscreened_plasma_energy_over_polarisations_eV": 1.8, "polarisation_of_plasmon_and_onset": "across c", "lowest_plasmon_eV": 17.21, "interband_onset_eV": null, "reflectance_percent": {"450 nm": 36, "550 nm": 34, "633 nm": 34, "650 nm": 34}, "permittivity_at_633_nm": {"ε1": 8.4, "ε2": 9.1}, "interband_ε2": {"0.5 eV": 6.2, "0.75 eV": 2.6, "1 eV": 4.3, "1.25 eV": 6.2, "1.5 eV": 7.6, "2 eV": 8.8, "3 eV": 11, "5 eV": 9.7}, "colour_CIELAB": {"L*": 65, "a*": 1, "b*": -3, "C*": 3}, "sunlight_absorbed_by_an_opaque_piece_percent": 62, "daylight_through_a_10_nm_film_percent": 42, "width_of_hyperbolic_range_eV": 0.24, "absorption_of_a_small_sphere_in_water_um2_per_um3": {"400 to 700 nm": 10, "700 to 1350 nm": 6.9}, "mean_interband_ε2_from_800_to_2500_nm": 5.0}, "structure": {"cell": {"a": 7.673, "c": 19.818}, "sites": [["Sc", "6c", 0, 0, 0.2648], ["Sc", "18h", 0.154, 0.846, 0.0653], ["C", "3a", 0, 0, 0], ["P", "9e", 0.5, 0, 0], ["Te", "3b", 0, 0, 0.5], ["Te", "9d", 0.5, 0, 0.5]], "relaxed_in": "r²SCAN", "starting_structure": "a calculated one from the Alexandria database"}, "ground_state": {"method": "r²SCAN", "program": "dft", "energy_above_hull_meV_per_atom": 42, "magnetic_order": "none"}, "notes_on_the_results": {"notes": ["The free electrons' plasma energy is 2.98 eV (3.4 across c and 1.8 along c). The plasmon is given for light polarised across c, where the crystal conducts best. That polarisation's ε₁ first rises through zero at 0.97 eV, but with an ε₂ of 6.7 that is too damped to count as a plasmon. The lowest zero that is sharp, or has little loss, is the plasmon at 17.21 eV.", "Up to 8 eV, the mean ε₂ of the transitions between bands has a local peak of 12 at 3.5 eV. For light polarised across c, the ε₂ of the transitions between bands is already over 1 at 0.3 eV, the lowest energy that is looked at, so no onset is given. A clear window, in which it stays under 1 just above the plasmon, is looked for only where the plasmon lies under 5 eV.", "At 633 nm, by axis, ε is 5.8 + 6.7i across c and 14 + 14i along c. Depending on the polarisation, it reflects 29% across c and 43% along c, a contrast of 14 points.", "Between 0.5 and 5 eV, a small sphere of it in water absorbs with its most prominent peak at 0.86 eV, where its cross-section for each volume is 10 μm² per μm³ and ε is −3.7 + 6.1i for the polarisation that absorbs most. By 5 eV that cross-section has risen further, to 49. The sphere's plasmon needs ε₁ near −3.5 and a small ε₂.", "From 0.57 eV to 0.81 eV the crystal is hyperbolic: ε₁ is negative for one polarisation and positive for another, and in both larger in size than ε₂. The loss matters least at 0.66 eV, where ε is −19 + 7.7i across c and 6.6 + 2.5i along c. Its lower end is set by the positive ε₁, and just beyond it ε is 3.1 + 3.6i along c. Its upper end is set by the negative ε₁, and just beyond it ε is −5.8 + 5.9i across c."]}, "run_times": {"this_property": ["r²SCAN single point with independent-particle optics (16 atoms, 6×6×6 k-mesh, 223 bands, k·p interpolation between the k-points): 4.4 min on 4 vCPUs (Intel Xeon)."]}}